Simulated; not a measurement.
{"formula": "FeNi6Rh", "space_group": "P-6m2", "property": "magnetic moments under pressure", "method": {"name": "r²SCAN, from cells of slightly less and more volume with the shape and atoms relaxed, at 0 K", "program": "dft", "known_error": "In our tests of r²SCAN on three strongly magnetic metals, the net moment's fall with pressure was within 12% of the measured one in two of them, but three times too small in YFe₂, and in 29 crystals whose d ln m/d ln V was 1 or more, another meta-GGA found no magnetic order in half, and typically differed by a factor of two in the rest."}, "notes": ["The remaining notes are on the crystal's structure and ground state.", "r²SCAN puts the magnetic metals Cr, Fe and Co too low in energy beside many of their compounds, so one that has been made can seem unstable, most of all where that element is among its competing phases.", "r²SCAN can give a metal moments that are too large, or that the real one lacks, and can choose the wrong order."], "caution": "The crystal's structure or ground state is in some doubt; see the notes after the results.", "structure": {"cell": {"a": 5.033, "c": 4.089}, "sites": [["Fe", "1a", 0, 0, 0], ["Ni", "3j", 0.5012, 0.4988, 0], ["Ni", "3k", 0.8302, 0.1698, 0.5], ["Rh", "1d", "1/3", "2/3", 0.5]], "relaxed_in": "r²SCAN", "starting_structure": "a calculated one from the Alexandria database"}, "values": {"log_moment_slope_with_log_volume": 0.77, "hydrostatic_bulk_modulus_GPa": 213}, "ground_state": {"method": "r²SCAN", "program": "dft", "energy_above_hull_meV_per_atom": 31, "magnetic_order": "ferromagnetic"}, "notes_on_the_results": {"notes": ["With 2% less and more volume (steps of 0.02 in ln V), and the shape and atoms relaxed, in the same magnetic order, the pressure changes by +4.46 and −4.07 GPa, which is a bulk modulus of 213 GPa. Each 1% of volume changes a by 0.34% and c by 0.32%.", "The integral of the spin density's size, which is 1.28 μB per atom, changes by −1.67% when squeezed and by +1.43% when stretched, so d ln m/d ln V is 0.77. The net moment changes by −0.135 and +0.110 μB per formula unit.", "The remaining notes are on the crystal's structure and ground state.", "The ground state leaves out spin–orbit coupling, which is strong on Rh, and can change or remove the moments, and with them the order and any gap."]}, "run_times": {"this_property": ["r²SCAN relaxation in a fixed cell, 5 runs (8 atoms, 1,200 k-points, spin-polarised): from 20 s (1 step) to 29 s (3 steps) on 16 vCPUs (AMD EPYC), summing to 2.1 min."]}}